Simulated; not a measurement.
{"formula": "Mg4Pd7Ga6", "space_group": "Im-3m", "property": "optical response and colour of a metal", "method": {"name": "r²SCAN", "program": "dft", "known_error": "In our tests on 21 metals, its reflectance near 633 nm missed the measured one by 4 percentage points in the median, but by 19 to 28 in copper, TiN and AuAl₂, and in an earlier test by 38 in VN."}, "notes": ["The spectrum is that of independent particles, without local fields or spin–orbit coupling. The free electrons' damping isn't calculated, but taken as 0.1 eV. The transitions between bands are smeared by 0.1 eV, and their lifetimes, which would smooth peaks and dips, are left out.", "A reflectance is a flat surface's at normal incidence, and the colour is that of its mirror reflection in daylight. They and ε are means over polarisations. The film is free-standing and has that mean ε, and the sunlight is AM1.5G. The sphere is far smaller than the wavelength, and a value for a range is a mean over photon energy. The dip is the lowest clear local minimum from 390 to 750 nm, and its place is only rough.", "The lowest plasmon is taken as the first energy at which ε₁ rises through zero with an ε₂ under 2, or under 5 if that zero is sharp. The strongest peak of energy loss can lie far higher. Over 8 eV ε₁ often grazes zero, so the plasmon can be many eV wide, and another zero could have counted. Its energy hasn't been tested against measurement."], "structure": {"cell": {"a": 8.184}, "sites": [["Mg", "8c", 0.25, 0.25, 0.25], ["Pd", "2a", 0, 0, 0], ["Pd", "12d", 0.25, 0, 0.5], ["Ga", "12e", 0.3104, 0, 0]], "relaxed_in": "r²SCAN", "starting_structure": "a calculated one from the Alexandria database"}, "values": {"unscreened_plasma_energy_of_free_electrons_eV": 5.5, "lowest_plasmon_eV": 14.5, "interband_onset_eV": null, "reflectance_percent": {"450 nm": 58, "550 nm": 67, "633 nm": 72, "650 nm": 72}, "permittivity_at_633_nm": {"ε1": -15, "ε2": 16}, "dip_in_reflectance": {"wavelength_nm": 400, "reflectance_percent": 53}, "interband_ε2": {"0.5 eV": 107, "0.75 eV": 55, "1 eV": 41, "1.25 eV": 24, "1.5 eV": 26, "2 eV": 15, "3 eV": 9.3, "5 eV": 5.4}, "plasmonic_quality_−ε1/ε2_at_633_nm": 0.94, "colour_CIELAB": {"L*": 85, "a*": 2, "b*": 8, "C*": 8}, "sunlight_absorbed_by_an_opaque_piece_percent": 29, "daylight_through_a_10_nm_film_percent": 30, "absorption_of_a_small_sphere_in_water_um2_per_um3": {"400 to 700 nm": 20, "700 to 1350 nm": 3.8}, "mean_interband_ε2_from_800_to_2500_nm": 45}, "ground_state": {"method": "r²SCAN", "program": "dft", "energy_above_hull_meV_per_atom": 21, "magnetic_order": "none"}, "notes_on_the_results": {"notes": ["With the transitions between bands, the lowest plasmon lies at 14.50 eV, where the mean ε₁ rises through zero and ε₂, with the free electrons' part, is 1.2.", "The mean ε₂ of the transitions between bands is already over 1 at 0.3 eV, the lowest energy that is looked at, so no onset is given. A clear window, in which it stays under 1 just above the plasmon, is looked for only where the plasmon lies under 5 eV.", "The absorption of a small sphere of it in water has no strong, clear peak between 0.5 and 5 eV, but rises to 88 μm² per μm³ by 5 eV. The sphere's plasmon needs ε₁ near −3.5 and a small ε₂."]}, "run_times": {"this_property": ["r²SCAN single point with independent-particle optics (17 atoms, 6×6×6 k-mesh, 242 bands, k·p interpolation between the k-points): 1.7 min on 4 vCPUs (Intel Xeon)."]}}